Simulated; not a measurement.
{"formula": "Na2ScPuTe4", "space_group": "P2/m", "property": "band gap", "method": {"name": "HSE06, without phonons or spin–orbit coupling", "program": "dft", "known_error": "We have no test on such magnets, and in our tests on four magnetic dioxides of actinides HSE06 missed the measured gap by 0.3 eV on average."}, "notes": ["Whether the gap is direct is judged in the zone of the magnetic cell, which is twice as large as the crystal's primitive cell and folds its bands.", "Spin–orbit coupling, which is left out, splits a partly filled f shell, and may change this gap markedly.", "The remaining notes are on the crystal's structure and ground state.", "A partly filled 5f shell has several states in r²SCAN, and a calculation can end in one that is up to 0.1 eV per atom above the lowest, with another gap and another ranking of the magnetic orders.", "r²SCAN+rVV10 can choose the wrong magnetic order, or give one to a crystal that really has none."], "caution": "The crystal's structure or ground state is in some doubt; see the notes after the results.", "values": {"band_gap_eV": 1.53, "gap_type": "direct", "least_direct_gap_eV": 1.53, "band_gap_with_spin_orbit_eV": null}, "structure": {"cell": {"a": 7.613, "b": 4.35, "c": 7.783, "beta": 108.73}, "sites": [["Na", "1a", 0, 0, 0], ["Na", "1e", 0.5, 0.5, 0], ["Sc", "1f", 0, 0.5, 0.5], ["Pu", "1g", 0.5, 0, 0.5], ["Te", "2m", 0.2278, 0, 0.7267], ["Te", "2n", 0.2393, 0.5, 0.2652]], "relaxed_in": "r²SCAN+rVV10", "starting_structure": "a calculated one from the Alexandria database"}, "ground_state": {"method": "r²SCAN+rVV10", "program": "dft", "energy_above_hull_meV_per_atom": 13, "band_gap_eV": 0.63, "band_gap_with_spin_orbit_eV": 0.58, "magnetic_order": "antiferromagnetic"}, "notes_on_the_results": {"notes": ["HSE06 with spin–orbit coupling isn't set up here for magnets. The change that the coupling makes in r²SCAN+rVV10 would leave a gap of 1.48 eV, but what it does to this partly filled shell there needn't hold in HSE06.", "The remaining notes are on the crystal's structure and ground state.", "The ground state's moments on plutonium are the spins alone, without the orbital moments that spin–orbit coupling brings. The real moments on plutonium, and their order, may be quite different, or they may vanish."]}, "run_times": {"this_property": ["HSE06 single point with band energies (16 atoms, 24 k-points, bands at 7 k-points, spin-polarised): 24 min on 16 vCPUs (Intel Xeon).", "HSE06 single point with band energies (16 atoms, 24 k-points, bands at 7 k-points, spin-polarised): 14 min on 32 vCPUs (Intel Xeon).", "PBEsol+U single point, with its SCF unconverged (16 atoms, 6 k-points, spin-polarised): 76 s on 4 vCPUs (Intel Xeon).", "PBEsol+U single point, 2 runs (16 atoms, 6 k-points, spin-polarised): 22 to 79 s each on 4 vCPUs (Intel Xeon).", "PBEsol+U search for the lowest filling of the orbitals (16 atoms, 6 k-points, spin-polarised, light settings): 2.4 min on 4 vCPUs (Intel Xeon).", "Together these used 14 vCPU-hours."]}}